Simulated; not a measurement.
{"formula": "Ti6ON", "space_group": "P-31c", "property": "optical response and colour of a metal", "method": {"name": "r²SCAN", "program": "dft", "known_error": "In our tests on 21 metals, its reflectance near 633 nm missed the measured one by 4 percentage points in the median, but by 19 to 28 in copper, TiN and AuAl₂, and in an earlier test by 38 in VN."}, "notes": ["The spectrum is that of independent particles, without local fields or spin–orbit coupling. The free electrons' damping isn't calculated, but taken as 0.1 eV. The transitions between bands are smeared by 0.1 eV, and their lifetimes, which would smooth peaks and dips, are left out.", "A reflectance is a flat surface's at normal incidence, and the colour is that of its mirror reflection in daylight. They and ε are means over polarisations. The film is free-standing and has that mean ε, and the sunlight is AM1.5G. The sphere is far smaller than the wavelength, and a value for a range is a mean over photon energy.", "The lowest plasmon is taken as the first energy at which ε₁ rises through zero with an ε₂ under 2, or under 5 if that zero is sharp. The strongest peak of energy loss can lie far higher. Over 8 eV ε₁ often grazes zero, so the plasmon can be many eV wide, and another zero could have counted. Its energy hasn't been tested against measurement."], "structure": {"cell": {"a": 5.15, "c": 9.47}, "sites": [["Ti", "12i", 0.0071, 0.3307, 0.1195], ["O", "2c", "1/3", "2/3", 0.25], ["N", "2a", 0, 0, 0.25]], "relaxed_in": "r²SCAN", "starting_structure": "a calculated one, made by putting other elements into a structure from the Materials Project or the Crystallography Open Database and relaxing it with the learned potential PET-OMat"}, "values": {"unscreened_plasma_energy_of_free_electrons_eV": 2.17, "least_unscreened_plasma_energy_over_polarisations_eV": 1.57, "polarisation_of_plasmon_and_onset": "along c", "lowest_plasmon_eV": 10.26, "interband_onset_eV": null, "reflectance_percent": {"450 nm": 52, "550 nm": 51, "633 nm": 55, "650 nm": 55}, "permittivity_at_633_nm": {"ε1": 1.3, "ε2": 23}, "interband_ε2": {"0.5 eV": 42, "0.75 eV": 47, "1 eV": 33, "1.25 eV": 27, "1.5 eV": 30, "2 eV": 22, "3 eV": 14, "5 eV": 8.3}, "colour_CIELAB": {"L*": 77, "a*": 2, "b*": 1, "C*": 2}, "sunlight_absorbed_by_an_opaque_piece_percent": 45, "daylight_through_a_10_nm_film_percent": 22, "width_of_hyperbolic_range_eV": 0.0, "absorption_of_a_small_sphere_in_water_um2_per_um3": {"400 to 700 nm": 14, "700 to 1350 nm": 4.3}, "mean_interband_ε2_from_800_to_2500_nm": 36}, "ground_state": {"method": "r²SCAN", "program": "dft", "energy_above_hull_meV_per_atom": 15, "magnetic_order": "none"}, "notes_on_the_results": {"notes": ["The free electrons' plasma energy is 2.17 eV (1.6 across c and 3.0 along c). The plasmon is given for light polarised along c, where the crystal conducts best. That polarisation's ε₁ first rises through zero at 0.30 eV, but with an ε₂ of 58 that is too damped to count as a plasmon. The lowest zero that is sharp, or has little loss, is the plasmon at 10.26 eV.", "Up to 8 eV, the mean ε₂ of the transitions between bands has a local peak of 53 at 0.6 eV. For light polarised along c, the ε₂ of the transitions between bands is already over 1 at 0.3 eV, the lowest energy that is looked at, so no onset is given. A clear window, in which it stays under 1 just above the plasmon, is looked for only where the plasmon lies under 5 eV.", "At 633 nm, depending on the polarisation, it reflects 56% across c and 52% along c, a contrast of 4 points.", "The absorption of a small sphere of it in water has no strong, clear peak between 0.5 and 5 eV, but rises to 64 μm² per μm³ by 5 eV. The sphere's plasmon needs ε₁ near −3.5 and a small ε₂.", "From 0.68 eV to 1.37 eV, ε₁ is negative for one polarisation and positive for another, and that is the widest of several such stretches. But to count as hyperbolic it has to be larger in size than ε₂ in both, and no such range is 0.05 eV wide. Within that stretch it comes nearest at 1.16 eV, where ε is 21 + 30i across c and −14 + 25i along c."]}, "run_times": {"this_property": ["r²SCAN single point with independent-particle optics (16 atoms, 405 k-points, 128 empty bands): 36 min on 4 vCPUs (AMD EPYC)."]}}